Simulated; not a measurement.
{"formula": "Sr4SeS3", "space_group": "P4/mmm", "property": "Bader charges", "method": {"name": "r²SCAN+rVV10, with Bader's analysis of the density", "program": "our DFT code", "known_error": "In our tests on over 100 crystals, our DFT code's and VASP's mean charges of an element differed by 0.01 e in the median, and by about 0.3 e at most, in perchlorates, where our DFT code's match a calculation with all the electrons."}, "notes": ["A Bader charge is not an oxidation state: in a salt it's usually smaller, and in an alloy it also counts how the atoms share the space.", "Our own script averages the atoms' charges, and gives any maximum of the density on a bond between two like atoms of a non-metal or metalloid to those atoms.", "The remaining notes are on the crystal's structure and ground state.", "The gap in r²SCAN+rVV10 is typically 20 to 30% too narrow, by our tests."], "values": {"mean_charges_e": {"Sr": 1.52, "Se": -1.49, "S": -1.53}, "mean_basin_volumes_Å3": {"Sr": 19.0, "Se": 39.0, "S": 36.4}}, "structure": {"cell": {"a": 4.297, "c": 12.145}, "sites": [["Sr", "1a", 0, 0, 0], ["Sr", "1b", 0, 0, 0.5], ["Sr", "2h", 0.5, 0.5, 0.2545], ["Se", "1c", 0.5, 0.5, 0], ["S", "1d", 0.5, 0.5, 0.5], ["S", "2g", 0, 0, 0.2519]], "relaxed_in": "r²SCAN+rVV10", "starting_structure": "a calculated one from the Open Quantum Materials Database"}, "ground_state": {"method": "r²SCAN+rVV10", "program": "our DFT code", "energy_above_hull_meV_per_atom": 9, "magnetic_order": "none"}, "run_times": {"this_property": ["Our DFT code, r²SCAN+rVV10 single point with Bader charges (8 atoms, 243 k-points): 11 s on 4 vCPUs (AMD EPYC)."]}}